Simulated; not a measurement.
{"formula": "VMnPd6", "space_group": "P4/mmm", "property": "orbital make-up of the electronic states", "method": {"name": "r²SCAN, with Löwdin's projections of the states", "program": "our DFT code", "known_error": "In our tests on 61 crystals, our DFT code and VASP agreed within 0.05 eV on a centre and 1 point on a share nine times in ten, but another choice of orbitals often changes a share by 10 to 60% of itself, and typically moves a centre by 0.1 eV, or by 0.3 for an early metal's d and 0.7 for a metal's p."}, "notes": ["Our DFT code projects the states on free atoms' orbitals, made orthogonal by Löwdin's method, and our own script averages over energy, so counts and shares are approximate.", "A shell's centre is the mean energy of the middle 80% of its filled states, over all its element's atoms, and its marks are the means around their 10% and 90% points. Its count includes its share of the bonds, so a formally empty shell has one too.", "Energies are from the Fermi level, and states are counted down to −12 eV, or −17 for V 3d. A shell may have gaps between its marks, so its centre is a mean and needn't be a level. Weight in a distant band can pull a mark far out, and the centre too.", "Densities of states are of both spins, and are converged to about 5%, except beside narrow peaks and in dips. Those at the Fermi level are averaged over about 0.1 eV, so beside a steep edge they take in its tail.", "The rest of the states lies in shells that aren't named, such as most elements' outer s, or in no orbital, as between the atoms. Most metals' empty p shells aren't projected on, so their neighbours' counts and shares take in part of that weight.", "The remaining notes are on the crystal's structure and ground state.", "r²SCAN can give a metal moments that are too large, or that the real one lacks, and can choose the wrong order."], "values": {"filled_shells": {"V 3d": {"electrons_per_atom": 3.6, "centre_eV": -2.09, "lower_mark_eV": -4.7, "upper_mark_eV": -0.3}, "Mn 3d": {"electrons_per_atom": 5.4, "centre_eV": -3.17, "lower_mark_eV": -4.8, "upper_mark_eV": -1.3}, "Pd 4d": {"electrons_per_atom": 9.3, "centre_eV": -2.9, "lower_mark_eV": -4.8, "upper_mark_eV": -0.9}}, "states_at_the_fermi_level_per_eV_per_atom": 0.65, "mean_states_per_eV_per_atom_in_ranges_from_the_fermi_level": {"−1.5 to 0 eV": 1.17, "−0.3 to 0 eV": 0.96, "0 to 0.3 eV": 0.56, "0 to 1.5 eV": 0.52}, "shares_at_the_fermi_level_percent": {"Pd 4d": 67, "V 3d": 20, "Mn 3d": 2, "the rest": 11}, "states_at_the_fermi_level_per_eV_per_atom_of_its_element": {"V 3d": 1.04, "Mn 3d": 0.13, "Pd 4d": 0.59}}, "structure": {"cell": {"a": 3.888, "c": 7.784}, "sites": [["V", "1a", 0, 0, 0], ["Mn", "1b", 0, 0, 0.5], ["Pd", "1c", 0.5, 0.5, 0], ["Pd", "1d", 0.5, 0.5, 0.5], ["Pd", "4i", 0, 0.5, 0.2448]], "relaxed_in": "r²SCAN", "starting_structure": "a calculated one from the Alexandria database"}, "ground_state": {"method": "r²SCAN", "program": "our DFT code", "energy_above_hull_meV_per_atom": 0, "magnetic_order": "antiferromagnetic"}, "notes_on_the_results": {"notes": ["Within 1.5 eV of the Fermi level the density of states, per eV and atom and averaged over about 0.1 eV, is highest (1.58) at the lower end of that range. Within 1.5 eV of the Fermi level it is lowest (0.35) at +1.35 eV."]}, "run_times": {"this_property": ["Our DFT code, r²SCAN single point with density of states (16 atoms, 245 k-points, 1,296-point k-mesh for the density of states, spin-polarised): 1.7 min on 16 vCPUs (AMD EPYC)."]}}